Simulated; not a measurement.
{"formula": "NiFePa2O8", "space_group": "I-4", "property": "relaxed structure and formation energy", "method": {"name": "r²SCAN+U (U = 2.4 eV on Ni and 2.5 eV on Fe)", "program": "dft", "known_error": "On oxides and halides with a U in our tests, it missed measured formation enthalpies by 0.03 eV per atom and volumes by 1% on average."}, "notes": ["A learned potential took the relaxation's first steps, and DFT finished it. No distortion of lower symmetry was looked for, except any that an order of spins or orbitals brings, so the crystal may be unstable against one.", "The values with spin–orbit coupling rest on a further run, with no atom moved and the spins started along c. All the others leave it out. With Pa to Cm we haven't tested the coupling's effect on the formation energy against measurement, and it can differ much between functionals and between programs.", "The hull is built from a list of measured and predicted phases of these elements, in the same method. Most of those were relaxed by a learned potential and then loosely by DFT, which in a few left the potential's cell as it was.", "The energies of the metals with a U, and of O₂, F₂ and Cl₂, each have a shift that is fitted to measured formation enthalpies.", "A label such as Pa1 counts that element's sites, in the structure's order.", "Our list of phases has no other structure of this formula, so none was compared.", "Few compounds of Pa have been made, so a missing competing phase is likelier than usual.", "Protactinium has no stable isotope, so this crystal is radioactive.", "In our tests on oxides, the gap in r²SCAN with a U missed measured ones by 0.5 eV on average, and was about as often too wide as too narrow.", "r²SCAN+U can choose the wrong magnetic order, or give one to a crystal that really has none."], "caution": "Some of these results are doubtful; see the notes after them.", "structure": {"cell": {"a": 5.121, "c": 10.948}, "sites": [["Ni", "2a", 0, 0, 0], ["Fe", "2c", 0, 0.5, 0.25], ["Pa", "2b", 0, 0, 0.5], ["Pa", "2d", 0, 0.5, 0.75], ["O", "8g", 0.1774, 0.2274, 0.3348], ["O", "8g", 0.1779, 0.7365, 0.9153]], "relaxed_in": "r²SCAN+U (U = 2.4 eV on Ni and 2.5 eV on Fe)", "before_relaxation": {"source": "a calculated one from the Alexandria database", "space_group": "I-4", "cell": {"a": 5.164, "c": 10.986}, "sites": [["Ni", "2a", 0, 0, 0], ["Fe", "2c", 0, 0.5, 0.25], ["Pa", "2b", 0, 0, 0.5], ["Pa", "2d", 0, 0.5, 0.75], ["O", "8g", 0.1786, 0.2252, 0.3347], ["O", "8g", 0.1793, 0.7367, 0.9155]]}}, "values": {"formation_energy_eV_per_atom": -2.785, "energy_above_hull_meV_per_atom": 92, "band_gap_eV": 1.29, "gap_is_direct": false, "least_direct_gap_eV": 1.38, "density_g_per_cm3": 8.15, "volume_Å3_per_atom": 11.96, "magnetic_order": "ferrimagnetic", "kind_of_order_is_decided_in_this_method": true, "net_moment_μB_per_formula_unit": 2.0, "formation_energy_with_spin_orbit_eV_per_atom": -2.802, "band_gap_with_spin_orbit_eV": 1.24, "dimensions_of_bonding": 3, "is_polar": false, "nearest_neighbours_Å": {"Ni–O": 1.87, "Fe–O": 1.91, "Pa–O": 2.22}, "neighbours": {"Ni": "4 O at 1.87 Å [NiO₄ tetrahedron, angles 104 to 121°]", "Fe": "4 O at 1.91 Å [FeO₄ tetrahedron, angles 104 to 122°]", "Pa1": "8 O (4 at 2.25 and 4 at 2.34 Å) [PaO₈ triangular dodecahedron]", "Pa2": "8 O (4 at 2.22 and 4 at 2.36 Å) [PaO₈ triangular dodecahedron]", "O1": "1 Fe at 1.91 Å and 2 Pa at 2.22 and 2.34 Å", "O2": "1 Ni at 1.87 Å and 2 Pa at 2.25 and 2.36 Å"}, "shortest_distances_of_other_pairs_Å": {"Ni–Pa": 3.62, "Fe–Pa": 3.62, "Ni–Fe": 3.75, "Pa–Pa": 3.75}, "lowest_mixture_of_other_formulas": [{"formula": "Pa2O5", "space_group": "R-3m", "share_of_atoms": 0.583, "formation_energy_eV_per_atom": -3.954, "structure_is_from": "our own calculations"}, {"formula": "NiFe2O4", "space_group": "Imma", "share_of_atoms": 0.292, "formation_energy_eV_per_atom": -1.598, "structure_is_from": "the Materials Project"}, {"formula": "Ni7O8", "space_group": "Fm-3m", "share_of_atoms": 0.089, "formation_energy_eV_per_atom": -1.166, "structure_is_from": "our own calculations"}, {"formula": "O2", "share_of_atoms": 0.036}], "energy_above_that_mixture_meV_per_atom": 92}, "notes_on_the_results": {"notes": ["Through its 4 O, Ni shares corners with 8 Pa. Through its 4 O, Fe shares corners with 8 Pa. Through its 8 O, each Pa shares edges with 4 Pa, and corners with 4 Ni and 4 Fe.", "The formation energy is relative to Ni's fitted energy, Fe's fitted energy, tetragonal Pa and O₂'s fitted energy.", "Occupations of the d shells' natural orbitals, out of 1 for each spin, with U = 2.5 eV on Fe and 2.4 eV on Ni: Ni, majority 1.00 × 2, 0.99 × 3 and minority 1.00 × 2, 0.35, 0.31 × 2; Fe, majority 1.00, 0.99 × 4 and minority 0.23, 0.18 × 2, 0.12, 0.10.", "The electrons with a U may settle in several states, and this is the lowest that a search found in this cell.", "The band gap is indirect, from Γ to a point near k = (0.06, 0.33, 1). Both edges of the gap belong to the majority spin. The least direct gap within one spin lies at Γ. Here k is in the reciprocal axes of the conventional cell."]}, "run_times": {"relaxation_and_ground_state": ["The learned potential PET-OMat, first guess at the structure, which DFT may not use (12 atoms): 11 s on 4 vCPUs (Intel Xeon).", "r²SCAN+U single point, 11 runs (12 atoms): from 9 s (75 k-points, light settings) to 53 s (256 k-points, spin-polarised) on 4 vCPUs (AMD EPYC), summing to 3.9 min.", "r²SCAN+U single point, 4 runs (24 atoms, 64 k-points, spin-polarised, light settings): 31 s to 3.6 min each on 16 vCPUs, summing to 6.7 min.", "r²SCAN+U search for the lowest filling of the orbitals, 2 runs (12 atoms, 16 k-points, spin-polarised, light settings): 7 to 13 s each on 4 vCPUs (AMD EPYC).", "r²SCAN+U relaxation, 2 runs (12 atoms, 75 k-points, spin-polarised): 49 s (7 steps) and 1.9 min (5 steps) on 16 vCPUs (Intel Xeon).", "r²SCAN+U single point with band energies, 2 runs (12 atoms, 256 k-points, spin-polarised): 23 s (bands at 81 k-points) and 38 s (bands at 13 k-points) on 16 vCPUs.", "r²SCAN+U single point with band energies (12 atoms, 4×4×4 k-mesh, bands at 16 k-points, spin-polarised): 24 s on 4 vCPUs (AMD EPYC).", "r²SCAN+U+SOC single point with band energies (12 atoms, 4×4×4 k-mesh, bands at 16 k-points): 30 s on 16 vCPUs (AMD EPYC).", "Together these used 3.2 vCPU-hours."]}}